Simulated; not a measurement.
{"formula": "PrPt5", "space_group": "P6/mmm", "property": "relaxed structure and formation energy", "method": {"name": "r²SCAN", "program": "our DFT code", "known_error": "On compounds of trivalent lanthanides with 4f in the core in our tests, it missed measured volumes by 1.5% and five formation enthalpies by 0.1 eV per atom on average. Its competing phases and elements may have used one too. Put on one zero, their energies agreed within 0.13 meV per atom in nine of ten, but about one magnetic run in fifty ended in another state."}, "notes": ["A learned potential took the relaxation's first steps, and DFT finished it. No distortion of lower symmetry was looked for, except any that an order of spins or orbitals brings, so the crystal may be unstable against one.", "The values with spin–orbit coupling rest on a further run, with no atom moved. All the others leave it out. In our tests on six compounds, our DFT code and VASP differed by 0.01 eV per atom on average in the coupling's effect on the formation energy. The coupling's change in the states at the Fermi level is from a coarse mesh of k-points, which in our tests left it up to 0.06 per eV per atom off.", "The hull is built from a list of measured and predicted phases of these elements, in the same method. Most of those were relaxed by a learned potential and then loosely by DFT, which in a few left the potential's cell as it was.", "The states at the Fermi level are averaged over about 0.1 eV.", "A label such as Pt1 counts that element's sites, in the structure's order.", "The formation energy is relative to double hcp Pr and fcc Pt.", "Our list of phases has no other structure of this formula, so none was compared.", "Pr is calculated as trivalent, with its 4f electrons held in the core, so their moment and levels are left out. Its PAW file is pslibrary's, regenerated with an added f projector that was set by agreement with VASP.", "Holding 4f in the core leaves false steps in formation energy from one lanthanide to the next. The energy above the hull mostly cancels these steps. A frozen 4f shell overstates the lanthanides' contraction. In our r²SCAN tests against measured cells, insulators' volumes were typically 2% too large with Pr or Nd and 1 to 2% too small with Dy to Tm, against 0.5% too large with Y, La or Lu.", "Its values with spin–orbit coupling are our DFT code's without it, plus the changes that VASP finds in r²SCAN, since our DFT code can't add it with our PAW files that hold 4f electrons in the core."], "values": {"formation_energy_eV_per_atom": -0.776, "energy_above_hull_meV_per_atom": 0, "band_gap_eV": 0.0, "states_at_fermi_level_per_eV_per_atom": 0.66, "unenhanced_sommerfeld_coefficient_mJ_per_K2_per_mol_of_atoms": 1.56, "density_g_per_cm3": 16.68, "volume_Å3_per_atom": 18.53, "magnetic_order_without_4f_moments": "none", "formation_energy_with_spin_orbit_eV_per_atom": -0.746, "band_gap_with_spin_orbit_eV": 0.0, "states_at_fermi_level_with_spin_orbit_per_eV_per_atom": 0.65, "dimensions_of_bonding": 3, "is_polar": false, "nearest_neighbours_Å": {"Pt–Pt": 2.7, "Pr–Pt": 3.11}, "neighbours": {"Pr": "18 Pt (6 at 3.11 and 12 at 3.48 Å)", "Pt1": "9 Pt (6 at 2.70 and 3 at 3.11 Å) and 3 Pr at 3.11 Å", "Pt2": "8 Pt at 2.70 Å and 4 Pr at 3.48 Å [icosahedron]"}, "lowest_mixture_of_other_formulas": [{"formula": "Pr5Pt19", "space_group": "R-3m", "share_of_atoms": 0.8, "formation_energy_eV_per_atom": -0.882, "structure_is_by_analogy": true}, {"formula": "Pt", "share_of_atoms": 0.2}], "energy_above_that_mixture_meV_per_atom": -70}, "measured": ["Measured at an unlisted temperature: a = 5.348 Å and c = 4.385 Å (Bronger, Journal of the Less-Common Metals 12, 63, 1967; COD 1537893). The relaxed volume is 2.4% larger.", "Measurements find no magnetic order, down to 5 mK, by nuclear adiabatic demagnetisation (Andres and Bucher, Physical Review Letters, 1970). The calculation holds the 4f electrons of Pr in the core, and so leaves out their moments.", "Measured: volume 18.10 Å³/atom (diffraction)."], "structure": {"cell": {"a": 5.395, "c": 4.41}, "sites": [["Pr", "1a", 0, 0, 0], ["Pt", "2c", "1/3", "2/3", 0], ["Pt", "3g", 0.5, 0, 0.5]], "relaxed_in": "r²SCAN", "before_relaxation": {"source": "a measured one from the Crystallography Open Database", "space_group": "P6/mmm", "cell": {"a": 5.348, "c": 4.385}, "sites": [["Pr", "1a", 0, 0, 0], ["Pt", "2c", "1/3", "2/3", 0], ["Pt", "3g", 0.5, 0, 0.5]]}}, "notes_on_the_results": {"notes": ["The relaxed crystal is itself among the listed phases, one from the Materials Project, and the Materials Project or the COD lists a sample in its space group.", "No lower state came from starting with parallel spins."]}, "run_times": {"relaxation_and_ground_state": ["Our DFT code, r²SCAN single point, 5 runs (6 atoms): from 5 s (392 k-points, light settings) to 13 s (392 k-points, spin-polarised, light settings) on 4 vCPUs, summing to 41 s.", "Our DFT code, r²SCAN relaxation (6 atoms, 441 k-points, 4 steps): 9 s on 4 vCPUs (Intel Xeon 6975P-C).", "Our DFT code, r²SCAN single point with band energies (6 atoms, 576 k-points, bands at 166 k-points): 21 s on 4 vCPUs (Intel Xeon)."]}}